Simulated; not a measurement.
{"formula": "BaSrAu10", "space_group": "Pmmm", "property": "Mössbauer parameters", "of": {"nucleus": "197Au"}, "method": {"name": "r²SCAN", "program": "dft", "known_error": "Those of linear gold(I) were 11 to 38% too small, and those of square-planar gold(III) up to 1.9 mm/s off, most of all where the measured one is near zero."}, "notes": ["Spin–orbit coupling is left out, which can move the gradients at and beside Au. In our tests it moved some heavy elements' by next to nothing, and Bi's in Bi₂Se₃ by over half."], "structure": {"cell": {"a": 4.582, "b": 5.742, "c": 9.927}, "sites": [["Ba", "1a", 0, 0, 0], ["Sr", "1g", 0, 0.5, 0.5], ["Au", "1d", 0.5, 0, 0.5], ["Au", "1f", 0.5, 0.5, 0], ["Au", "2q", 0, 0, 0.3381], ["Au", "2r", 0, 0.5, 0.1725], ["Au", "4v", 0.5, 0.2511, 0.2528]], "relaxed_in": "r²SCAN", "starting_structure": "a calculated one from the Alexandria database"}, "values": {"sites": {"Au1": {"isomer_shift_mm_per_s": null, "quadrupole_splitting_mm_per_s": 2.43, "Vzz_1e21_V_per_m2": 22.0, "asymmetry": 0.53, "Vzz_axis": "along b"}, "Au2": {"isomer_shift_mm_per_s": null, "quadrupole_splitting_mm_per_s": 2.78, "Vzz_1e21_V_per_m2": 24.4, "asymmetry": 0.68, "Vzz_axis": "along b"}, "Au3": {"isomer_shift_mm_per_s": null, "quadrupole_splitting_mm_per_s": -2.5, "Vzz_1e21_V_per_m2": -23.5, "asymmetry": 0.05, "Vzz_axis": "along a"}, "Au4": {"isomer_shift_mm_per_s": null, "quadrupole_splitting_mm_per_s": -2.59, "Vzz_1e21_V_per_m2": -24.4, "asymmetry": 0.05, "Vzz_axis": "along a"}, "Au5": {"isomer_shift_mm_per_s": null, "quadrupole_splitting_mm_per_s": 2.65, "Vzz_1e21_V_per_m2": 23.7, "asymmetry": 0.57, "Vzz_axis": "at 90° to its shortest bond (to Au)"}}}, "ground_state": {"method": "r²SCAN", "program": "dft", "energy_above_hull_meV_per_atom": 0, "magnetic_order": "none"}, "notes_on_the_results": {"notes": ["The parameters are for atoms at rest. Velocities are for the γ ray of 77.3 keV. The splitting has the sign of eQVzz, for the ground level's tabulated quadrupole moment Q of +547 mb (Stone, IAEA, INDC(NDS)-0833, 2021). A site's number counts its element's sites in the structure's order.", "At Au1 the isomer shift comes out as +0.96 mm/s.", "At Au2 the isomer shift comes out as +1.33 mm/s.", "At Au3 the isomer shift comes out as +2.02 mm/s.", "At Au4 the isomer shift comes out as +2.32 mm/s.", "At Au5 the isomer shift comes out as +1.13 mm/s.", "By Löwdin's projections in the DFT code, Au2's d orbitals hold 9.74 electrons, and dxy + dx²−y² − (dxz + dyz)/2 − dz² is −0.02, with z along the axis of Vzz; Au4's d orbitals hold 9.73 electrons, and dxy + dx²−y² − (dxz + dyz)/2 − dz² is +0.04, with z along the axis of Vzz; Au5's d orbitals hold 9.73 electrons, and dxy + dx²−y² − (dxz + dyz)/2 − dz² is −0.02, with z along the axis of Vzz. These counts move charge from anions to cations, so they compare only between sites with like neighbours, and to about 0.03 electron. A positive imbalance makes Vzz more positive, but uneven p orbitals, which aren't counted, often outweigh it.", "The isomer shift is against a source in Pt, from the density at the nucleus by a straight line that is fitted to the measured shifts of 12 sites. It misses those by nearly a fifth of their range, so the shift isn't given as a value."]}, "run_times": {"this_property": ["r²SCAN single point with electric field gradients (12 atoms, 770 k-points): 67 s on 4 vCPUs (Intel Xeon).", "r²SCAN single point with electric field gradients on a coarser k-mesh as a check (12 atoms, 336 k-points): 30 s on 4 vCPUs (Intel Xeon).", "r²SCAN single point (12 atoms, 336 k-points): 22 s on 16 vCPUs (AMD EPYC).", "Together these used 12 vCPU-minutes."]}}